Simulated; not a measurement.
{"formula": "Ti8WSn2", "space_group": "Immm", "property": "altermagnetism and spin splitting", "method": {"name": "r²SCAN", "program": "dft", "known_error": "Its classing of a given order agreed with a second analysis for all 137 antiferromagnets in our tests, so it is as sure as the calculated order and structure."}, "notes": ["The values leave out spin–orbit coupling.", "The remaining notes are on the crystal's structure and ground state.", "r²SCAN can give a metal moments that are too large, or that the real one lacks, and can choose the wrong order."], "values": {"is_altermagnet": false, "largest_spin_moment_within_a_sphere_μB": 0.92}, "structure": {"cell": {"a": 4.716, "b": 6.309, "c": 13.418}, "sites": [["Ti", "4g", 0, 0.2565, 0], ["Ti", "4i", 0, 0, 0.1671], ["Ti", "8l", 0, 0.2328, 0.3645], ["W", "2b", 0, 0.5, 0.5], ["Sn", "4j", 0.5, 0, 0.3125]], "relaxed_in": "r²SCAN", "starting_structure": "a calculated one from the Alexandria database"}, "ground_state": {"method": "r²SCAN", "program": "dft", "energy_above_hull_meV_per_atom": 86, "magnetic_order": "antiferromagnetic"}, "notes_on_the_results": {"notes": ["In the calculated order, spins are parallel out to 4.48 Å, and opposed in all of the Ti2–Ti2 pairs at 4.52 Å and in none at 4.72 Å. An element's sites are numbered as they come in the structure. The real crystal's pattern can be another.", "It isn't an altermagnet, since a translation takes one spin's atoms to the other's, which makes the two spins' bands the same at every k-point. None of the orders that were searched is one."]}}